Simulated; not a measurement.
{"material": "amorphous Si₆₁Al₂₇B₁₂ oxynitride with 14% N", "nominal_atomic_percent": {"Al": 10.05, "B": 4.47, "N": 8.79, "O": 53.99, "Si": 22.7}, "how_its_cells_were_made": "The learned potential PET-MAD-S 1.6 cooled 6 melts of about 100 atoms (starting temperature 4300 to 4500 K) at 120 K/ps, with its pressure corrected to DFT's, to 45% of their starting temperature, and then to 300 K in a few ps. VASP, in r²SCAN+rVV10 without spin, then relaxed each glass's atoms and volume at 0 K. Springs kept the hot anions from pairing. So fast a quench leaves more disorder than a real glass has, and the composition may really crystallise or unmix.", "caution": "Some of these results are doubtful; see the notes after them.", "cells": 6, "density": {"method": "The volume that VASP's r²SCAN+rVV10 gave after the learned potential's quench.", "known_error": "It was 4% from the measured density (root mean square) in 45 oxide glasses and dense films.", "g_per_cm3": 2.41}, "thermal_conductivity": {"method": "Calculated by the harmonic theory of Allen and Feldman, in r²SCAN+rVV10 without spin, by our plane-wave PAW DFT code. That relaxed each cell's atoms again at its volume, to 0.003 eV/Å, and found its force constants by perturbation theory, at 500 eV and Γ. They were interpolated to 4×4×4 wavevectors, with the long-ranged forces of the Born charges. A mode's diffusivity sums its couplings to the others by the heat flux, and we gave that sum's delta function a Gaussian's standard deviation of 1.5 to 1.7 meV, which is four spacings of the lower half of the modes. The modes have Bose–Einstein statistics, and the structure is frozen at every temperature. Anharmonicity, the long free paths of sound waves, any electrons' heat and a film's interfaces are left out.", "known_error": "It usually reads low, and it failed its check on films. For about 55 bulk oxide glasses at room temperature, it gave a median 0.8 of the measured value, and 0.65 to 1.1 for eight in ten. About a quarter of those were measured as diffusivities, which we multiplied by our own heat capacities. For 19 oxide and nitride films the median was 0.8 too, but that range was 0.5 to 1.6, and it predicted the changes between one laboratory's films no better than assuming none. In–Zn and In–Ga–Zn oxides read 0.45 to 0.75, and no oxide of Hf or Zr could be checked. Other temperatures are nearly unchecked, and the cold values can be much lower still, as Si₃N₄'s was at 100 K.", "numerical_tests": "In tests on three to fourteen oxide cells each, other k-points, a higher cutoff or HSE06 moved the value at 300 K by under 2%. Twice the atoms moved Al₂O₃'s by 2%, and SiO₂'s by −1 ± 8%. VASP's force constants, with our own sum, agreed within 3% in two cells.", "at_300_k_w_per_m_k": 0.914, "its_standard_error_over_the_cells": 0.03, "by_cell_at_300_k_w_per_m_k": {"1": 0.841, "2": 1.01, "3": 0.946, "4": 0.892, "5": 0.938, "6": 0.857}, "thermal_diffusivity_at_300_k_mm2_per_s": 0.501, "by_temperature_w_per_m_k": {"100 K": 0.421, "150 K": 0.608, "200 K": 0.742, "250 K": 0.84, "300 K": 0.914, "400 K": 1.02, "500 K": 1.08, "600 K": 1.12}}, "minimum_thermal_conductivity": {"method": "Cahill and Pohl's formula, for comparison, with the speeds of sound from Voigt's averages of VASP's r²SCAN+rVV10 elastic constants. For those a learned potential proposed how the ions follow a strain.", "known_error": "For about 75 oxides and nitrides, the value at 300 K was a median 1.0 times the measured one, and 0.7 to 1.6 for eight in ten. Such cells' Young's moduli average about a fifth under the measured ones, so the speeds are probably a tenth low.", "longitudinal_and_transverse_speeds_km_per_s": [6.52, 3.82], "at_300_k_w_per_m_k": 1.2, "at_high_temperature_w_per_m_k": 1.4}, "thermodynamics": {"method": "Our harmonic sums over the same r²SCAN+rVV10 modes of our DFT code, at constant volume.", "known_error": "They weren't checked against measurements. They leave out anharmonicity, expansion, the glass transition and the configurational entropy.", "heat_capacity_j_per_g_k": {"100 K": 0.254, "150 K": 0.411, "200 K": 0.546, "250 K": 0.66, "300 K": 0.756, "400 K": 0.902, "500 K": 1.0, "600 K": 1.07}, "vibrational_entropy_at_300_k_j_per_k_and_mole_of_atoms": 13.4, "zero_point_energy_mev_per_atom": 105.0}, "vibrations": {"method": "Our sums over the same harmonic r²SCAN+rVV10 modes and Allen–Feldman diffusivities of our DFT code, with the cells pooled. A participation ratio is 1 where all atoms share a mode's energy equally.", "known_error": "They weren't checked against measurements. In four cells of various glasses, VASP's wavenumbers agreed within about 5 cm⁻¹ (root mean square). So small a cell describes the lowest band poorly, and overstates a localised mode's participation ratio.", "columns": ["per cent of the modes", "their mean diffusivity in mm²/s", "per cent of the conductivity at 300 K", "their mean participation ratio at Γ", "per cent of the infrared intensity at Γ, by the Born charges of every cell"], "by_wavenumber_per_cm": {"0 to 100": [4.6, 0.924, 14.3, 0.42, 0.1], "100 to 200": [11.2, 0.708, 25.7, 0.46, 0.5], "200 to 300": [12.6, 0.59, 22.3, 0.45, 1.8], "300 to 400": [12.6, 0.463, 15.8, 0.46, 4.4], "400 to 500": [10.6, 0.361, 9.0, 0.43, 7.2], "500 to 600": [7.2, 0.331, 4.7, 0.36, 5.3], "600 to 700": [7.2, 0.289, 3.3, 0.31, 5.8], "700 to 800": [7.1, 0.234, 2.1, 0.28, 6.9], "800 to 900": [6.1, 0.171, 1.1, 0.2, 11.3], "900 to 1000": [4.4, 0.115, 0.4, 0.12, 11.4], "1000 to 1100": [6.8, 0.175, 0.7, 0.16, 20.0], "1100 to 1200": [5.6, 0.239, 0.6, 0.15, 12.9], "1200 to 1300": [1.8, 0.167, 0.1, 0.08, 3.8], "1300 to 1400": [1.0, 0.083, 0.0, 0.03, 3.6], "1400 to 1500": [0.7, 0.071, 0.0, 0.03, 2.9], "1500 to 1600": [0.3, 0.032, 0.0, 0.02, 1.2], "1900 to 2000": [0.1, 0.018, 0.0, 0.02, 0.7]}}, "dielectric_response": {"method": "Perturbation theory in r²SCAN+rVV10 by our DFT code, on a shifted 2×2×2 mesh, with the ions' part from the harmonic modes at Γ. One soft mode can dominate that part in a cell, so these are medians over every cell.", "known_error": "These weren't themselves checked against measurements. In 356 oxide cells both constants were a median 2% above those of a method in VASP, whose static constant erred by about 25% against measured oxides. That one was 1.6 to 1.8 times too high for five of nine films with much La or Zr, and only 0.4 to 0.6 of the four highest measured constants, those of Nb₂O₅, SrTa₂O₆, LaLuO₃ and a bismuth borate.", "electronic_dielectric_constant": 2.45, "static_dielectric_constant": 4.88, "mean_born_charges_e": {"Al": 2.68, "B": 2.1, "N": -1.95, "O": -1.69, "Si": 3.18}}, "notes_on_the_results": {"caution": ["In these cells, as last relaxed in r²SCAN+rVV10 by our DFT code, boron has only two neighbours within 2 Å at 2 of 27 sites. The learned potential's fast quench often leaves such atoms, which a real glass needn't have. In r²SCAN+rVV10, cells with them typically have a harmonic mode at 1,800 to 2,100 cm⁻¹, which cells without them lack."]}, "run_times": ["r²SCAN+rVV10 relaxation, perturbation theory with a field and Allen–Feldman sums in our DFT code, 6 runs (97 to 102 atoms): 345 to 479 s each on 16 vCPUs (AMD EPYC)."]}